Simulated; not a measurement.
{"formula": "TaOI2", "space_group": "C2/m", "property": "effective masses", "method": {"name": "r²SCAN+rVV10 without spin–orbit coupling or phonons, as the bare bands' conductivity masses, averaged over each edge's carriers at 300 K", "program": "The DFT code and BoltzTraP2 26.3.1", "known_error": "In our tests against HSE06 with spin–orbit coupling, r²SCAN's mean masses were 8% off for the electrons of 12 semiconductors and 13% off for the holes of nine, which were mostly too light."}, "notes": ["The layers lie in the bc plane.", "A carrier's mass is the harmonic mean over directions.", "The distance to the next band is the least at one k-point, among the states within 0.1 eV of the edge.", "Spin–orbit coupling on its heavy atoms can change the masses markedly.", "Coordinates of k are in the reciprocal axes of the conventional cell.", "The remaining notes are on the crystal's structure and ground state.", "The gap of a halide in r²SCAN+rVV10 is typically 25 to 35% too narrow, by our tests."], "values": {"electron_mass_mₑ": 0.88, "electron_masses_by_direction_mₑ": {"along b": 0.53, "at 5° from c": 0.77, "at 5° from the normal to the bc plane": 4.0}, "electron_mass_within_layers_mₑ": 0.63, "electron_density_of_states_mass_mₑ": 1.1, "effective_density_of_conduction_states_at_300_K_per_cm3": 2.9e+19, "conduction_bottom_at": "zone-boundary point k = (1, 0, −0.5)", "distance_to_the_next_conduction_band_eV": 0.39, "hole_mass_mₑ": 1.8, "hole_masses_by_direction_mₑ": {"along c": 0.82, "normal to the bc plane": 2.5, "along b": 22}, "hole_mass_within_layers_mₑ": 1.6, "hole_density_of_states_mass_mₑ": 3.8, "effective_density_of_valence_states_at_300_K_per_cm3": 1.8e+20, "valence_top_at": "near k = (1, 0.11, 0)", "distance_to_the_next_valence_band_eV": 0.26}, "structure": {"cell": {"a": 15.443, "b": 3.864, "c": 7.461, "beta": 105.29}, "sites": [["Ta", "4i", 0.0004, 0, 0.2945], ["O", "4i", 0.5007, 0, 0.2874], ["I", "4i", 0.1263, 0, 0.0679], ["I", "4i", 0.1547, 0, 0.5863]], "relaxed_in": "r²SCAN+rVV10", "starting_structure": "a measured one from the Crystallography Open Database"}, "ground_state": {"method": "r²SCAN+rVV10", "program": "dft", "energy_above_hull_meV_per_atom": 0, "magnetic_order": "none"}, "run_times": {"this_property": ["r²SCAN+rVV10 single point with band energies, 5 runs (8 atoms, 48 k-points): from 11 s (bands at 80 k-points) to 16 s (bands at 320 k-points) on 16 vCPUs (AMD EPYC), summing to 69 s.", "r²SCAN+rVV10 single point with band energies (8 atoms, 48 k-points, bands at 1 k-point): 6 s on 4 vCPUs (AMD EPYC).", "BoltzTraP2, band interpolation and Boltzmann transport (8 atoms, 4 bands, 599 irreducible k-points): 7 s on 4 vCPUs (AMD EPYC).", "Together these used 19 vCPU-minutes."]}}